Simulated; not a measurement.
{"formula": "La3TlC", "space_group": "Pm-3m", "property": "phonon-limited electrical resistivity", "method": {"name": "An attempt at harmonic phonons and their coupling to the electrons by linear response in r²SCAN, without spin–orbit coupling", "program": "dft", "known_error": "In our tests, several metals that have been made had an imaginary phonon in PBEsol, and of the 48 that didn't, three had one in r²SCAN."}, "values": {"resistivity_300K_microohm_cm": null}, "structure": {"cell": {"a": 5.244}, "sites": [["La", "3c", 0, 0.5, 0.5], ["Tl", "1a", 0, 0, 0], ["C", "1b", 0.5, 0.5, 0.5]], "relaxed_in": "r²SCAN", "starting_structure": "a calculated one from the Materials Project"}, "ground_state": {"method": "r²SCAN", "program": "dft", "energy_above_hull_meV_per_atom": 0, "magnetic_order": "none"}, "notes_on_the_results": {"notes": ["No value is given. In r²SCAN it has an imaginary harmonic phonon, of 25.5i meV at Γ. The crystal may distort, or be held by its atoms' own motion, or the functional may be wrong. Over the three modes of that frequency, C has 100% of the atoms' mean square displacement. Of the mean square motion between C and its nearest neighbours (La), 36% is along the bonds and the rest across them. Spin–orbit coupling is left out, which may matter with Tl."]}, "run_times": {"this_property": ["r²SCAN single point, 2 runs (5 atoms): 6 s (54 k-points) and 8 s (686 k-points) on 4 vCPUs (AMD EPYC).", "r²SCAN relaxation (5 atoms, 256 k-points, 2 steps): 7 s on 4 vCPUs (AMD EPYC).", "r²SCAN DFPT electron–phonon coupling with its ground state, Boltzmann resistivity and Eliashberg equations, stopped early after an imaginary phonon (5 atoms, 6×6×6 k-mesh, 3×3×3 q-mesh): 56 s on 16 vCPUs (AMD EPYC).", "Together these used 16 vCPU-minutes."]}}